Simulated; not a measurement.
{"formula": "BaWF6", "space_group": "C2/m", "property": "dielectric response", "method": {"name": "r²SCAN+U (U = 3 eV on W) finite displacements for the vibrations and the Born charges, by forces and Berry phases, and HSE06 perturbation theory for the electronic permittivity, at 0 K, in its magnetic order", "program": "dft", "known_error": "In our tests of this method on magnetic insulators in which HSE06 gave a value, most of them with a U, the electronic permittivity was typically 5% from the measured one (12 crystals, whose mean errors reached 10%), and the static one typically 7% (15, many measured at room temperature, whose mean errors reached 21%), but no tested crystal had a moment on a 4d or 5d metal."}, "notes": ["Perturbation theory here doesn't take r²SCAN with spin, so the electronic permittivity is HSE06's, on the same structure.", "The indices and the reflectance, at normal incidence, hold well below the gap and above the vibrations, and the polarisability is by Clausius and Mossotti's relation. A single permittivity is a mean over directions, and the single index and the reflectance follow from the mean electronic permittivity. The principal indices are listed lowest first, and the birefringence is their spread.", "Tensors have x along a and y in the plane of a and b, and a Born tensor is that of the atom at its site's listed position, with a row for each direction of the field. An element's sites are numbered in the structure's order.", "The listed frequencies are harmonic, at Γ and transverse, with each degenerate set given once, and a negative one is imaginary. Stability away from Γ wasn't calculated.", "The values leave out spin–orbit coupling.", "The remaining notes are on the crystal's structure and ground state.", "The gap in r²SCAN+U may be too narrow, but a U on Mo or W can also open a gap in a crystal that is really a metal.", "The magnetic orders were compared without spin–orbit coupling, which is strong on W, and can change which is lowest.", "r²SCAN+U can choose the wrong magnetic order, or give one to a crystal that really has none.", "With a U, an order of the d orbitals can distort a crystal far more than it really does."], "caution": "Some of these results are doubtful; see the notes after them.", "values": {"static_permittivity": null, "electronic_permittivity": 2.4, "ionic_permittivity": null, "refractive_index": 1.55, "principal_refractive_indices": [1.532, 1.534, 1.577], "birefringence": 0.045, "reflectance_below_the_gap": 0.046, "electronic_polarisability_Å3_per_formula_unit": 9.16, "static_permittivity_tensor": null, "electronic_permittivity_tensor": [[2.43, 0, 0.07], [0, 2.35, 0], [0.07, 0, 2.41]], "born_charges_e": [{"site": "Ba", "mean": 2.8, "tensor": [[2.76, 0, -0.03], [0, 2.74, 0], [-0.06, 0, 2.9]]}, {"site": "W", "mean": 4.13, "tensor": [[4.04, 0, 0.64], [0, 4.16, 0], [0.67, 0, 4.2]]}, {"site": "F1", "mean": -1.17, "tensor": [[-1.93, 0, 0.21], [0, -0.59, 0], [0.27, 0, -0.99]]}, {"site": "F2", "mean": -1.15, "tensor": [[-0.73, 0.06, -0.26], [0.11, -1.43, 0.63], [-0.29, 0.65, -1.28]]}], "infrared_active_frequencies_cm-1": [90, 96, 102, 154, 181, 189, 216, 248, 273, 452, 511, 511], "permittivity_that_each_adds": null, "other_optical_frequencies_cm-1": [-53, 112, 147, 187, 211, 266, 508, 545, 628], "highest_polar_longitudinal_frequency_cm-1": 601}, "structure": {"cell": {"a": 6.744, "b": 7.621, "c": 4.789, "beta": 101.02}, "sites": [["Ba", "2a", 0, 0, 0], ["W", "2d", 0, 0.5, 0.5], ["F", "4i", 0.2111, 0, 0.5643], ["F", "8j", 0.1077, 0.3231, 0.7836]], "relaxed_in": "r²SCAN+U (U = 3 eV on W)", "starting_structure": "a calculated one, made by putting other elements into a structure from the Materials Project or the Crystallography Open Database and relaxing it with the learned potential PET-OMat"}, "ground_state": {"method": "r²SCAN+U", "program": "dft", "energy_above_hull_meV_per_atom": 0, "magnetic_order": "ferromagnetic", "kind_of_order_is_decided_in_this_method": false}, "notes_on_the_results": {"notes": ["The static permittivity is too unsure to count as a result. A vibration at Γ is imaginary, at 53i cm⁻¹, so in r²SCAN+U the crystal would distort, unless zero-point motion or heat holds it. The ions' response holds only at a minimum. Moving the atoms along the vibration at 53i cm⁻¹ would lower the space group to P-1. As calculated, the static permittivity would be 9.05 along b, and from 7.27 to 9.12 in the plane of a and c, with a mean of 8.48.", "The lowest optical vibration's kinetic energy is 100% F, and the highest one's 100% F.", "By site, the lowest vibration's kinetic energy is 70% F2 and 30% F1.", "The structure's symmetry forbids piezoelectricity.", "For comparison, the crystal was relaxed again and calculated wholly in PBEsol, with a U of 6.2 eV on W. Its volume there is 0.7% smaller. Its gap on the k-mesh is then 3.35 eV. That gives a mean electronic permittivity of 2.54 and no firm static one, with the lowest vibration at 43i cm⁻¹. That relaxation, and any run in PBEsol with phonons or Berry phases, count in this record's times, but not in its values.", "The remaining notes are on the crystal's structure and ground state.", "The crystal's relaxation began in space group R-3m with 8 atoms in the primitive cell, and didn't keep that symmetry.", "Learned potentials relaxed some other structures of this formula and put them higher, and DFT didn't calculate them, so one may still be lower.", "The lowest calculated mixture of competing phases rests on the fitted energy of W, with which that metal's compounds are usually off by 0.1 eV for each of its atoms, and seldom by over 0.3. Alloys and other metal-rich compounds of W are left out in r²SCAN+U, and one of them might lower the mixture.", "The magnetic order is undecided, since the lowest states are too close to rank with confidence.", "The gap depends on the order: in r²SCAN+U and on the same k-points, another state, with opposed spins and no net moment, has a gap that is 0.05 eV wider."]}, "run_times": {"this_property": ["r²SCAN+U finite-difference Γ-point phonons with their ground state (8 atoms, 128 k-points, spin-polarised): 83 s on 16 vCPUs (AMD EPYC).", "r²SCAN+U single point with Berry-phase polarisation, 5 runs (8 atoms, 6×6×6 k-mesh, spin-polarised): 19 to 35 s each on 4 vCPUs (AMD EPYC), summing to 2.5 min.", "r²SCAN+U single point with Berry-phase polarisation, 10 runs (8 atoms, 6×6×6 k-mesh, spin-polarised): 14 to 20 s each on 16 vCPUs (AMD EPYC), summing to 2.7 min.", "HSE06 single point (8 atoms, 40 k-points, spin-polarised): 62 s on 16 vCPUs (AMD EPYC).", "HSE06 DFPT permittivity and Born charges with their ground state (8 atoms, 40 k-points, further k-points of its own for the field's response, spin-polarised): 2.4 min on 16 vCPUs (AMD EPYC).", "PBEsol+U single point, 4 runs (8 atoms, spin-polarised): from 7 s to 12 s (both of those: 75 k-points) on 4 vCPUs (AMD EPYC), summing to 34 s.", "PBEsol+U search for the lowest filling of the orbitals, 2 runs (8 atoms, 3×3×3 k-mesh, spin-polarised, light settings): 5 to 15 s each on 4 vCPUs (AMD EPYC).", "PBEsol+U relaxation (8 atoms, 75 k-points, spin-polarised, 9 steps): 29 s on 4 vCPUs (AMD EPYC).", "PBEsol+U relaxation (8 atoms, 360 k-points, spin-polarised, 2 steps): 12 s on 16 vCPUs (AMD EPYC).", "PBEsol+U single point with band energies, 2 runs (8 atoms, 360 k-points, spin-polarised): 9 s (bands at 74 k-points) and 12 s (bands at 147 k-points) on 16 vCPUs (AMD EPYC).", "PBEsol+U single point with band energies (8 atoms, 360 k-points, bands at 15 k-points, spin-polarised): 20 s on 4 vCPUs (AMD EPYC).", "PBEsol+U DFPT Γ-point phonons, permittivity and Born charges with their ground state (8 atoms, 75 k-points, further k-points of its own for the field's response, spin-polarised): 38 s on 16 vCPUs (AMD EPYC).", "Together these used 2.6 vCPU-hours."]}}